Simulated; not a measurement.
{"material": "amorphous SiO₂/largely crystalline HfO₂ with an oxide layer of 50% Ga and 50% Ta", "family": "dipole layers between amorphous silica and largely crystalline hafnia", "design": {"dopant": "Ta", "codopant": "Ga", "share": 50}, "added_cations_1e14_per_cm2": {"Ga": 3.63, "Ta": 3.63}, "method": "Learned potentials made this structure. NEP89 quenched the two films, and PET-MAD relaxed them, and then, with every mass set to 25 u, melted the middle of the stack at 5000 K, held it at 3200 K for 4.5 ps, cooled it to 1400 K in 9 ps and then to 100 K, and relaxed it. r²SCAN at 500 eV (PAW, Γ point, dipole correction) then relaxed it for up to 12 steps, towards 0.12 eV/Å. Atoms tagged 0 stayed where the potentials put them, and those tagged 2 moved as one body. The undoped stacks' and crystalline oxides' values were calculated beforehand in the DFT code, with the same PAW files. A threshold shift is the vacuum step of a blank, which is the same stack with a layer of HfO₂, less this stack's.", "check_against_measurements": "This method missed its check: for six elements, differences between mean shifts were 0.32 V off, where 0.25 was allowed and predicting no change gives 0.44. That supports a large change's direction, and not its size. The other quantities are unchecked. No measured shift was compared for Ga.", "limits": "There is no silicon channel, gate metal or fixed charge, and the layer was put at the interface by hand. The potentials have no explicit long-range electrostatics. PET-MAD's energies favour large dipoles more than r²SCAN's do, so it probably exaggerates differences between layers. The slab's free faces can set its gap. The melt's height is fixed by an assumed volume for each oxide, which the added thickness mostly repeats.", "note": "This is one small glass. Its step scatters from glass to glass by 0.6 to 1.2 V, depending on the layer, so only the mean of many is a prediction. A state's shares are as the DFT code divides it among the atoms, and another division would give other shares.", "zero_of_the_shifts": "The blank only adds HfO₂ to HfO₂, which should shift nothing, yet its vacuum step lies 0.26 ± 0.05 V from that of the stack with no layer, for an unknown cause. So the zero of these shifts is unsure by about that much, and those from the blank were mostly more negative than the measured ones.", "threshold_shift_of_all_cells_V": {"mean": 0.022, "standard_error": 0.058, "cells": 127, "mean_from_the_stack_with_no_layer": 0.29}, "r2SCAN": {"vacuum_step_hafnia_less_silica_eV": -1.328, "slab_gap_eV": 4.003, "highest_filled_state_shares": {"O": 0.95, "Si": 0.0, "Hf": 0.04, "Ga": 0.01, "Ta": 0.0}, "lowest_empty_state_shares": {"O": 0.38, "Si": 0.02, "Hf": 0.06, "Ga": 0.02, "Ta": 0.52}, "threshold_shift_V": -0.352, "largest_force_left_eV_per_angstrom": 0.113, "dopants": {"Ga": {"effective_coordination_number": 3.84, "oxygen_bond_angstrom": 1.83, "share_of_its_oxygens_on_Si": 0.33, "share_of_its_oxygens_on_Hf": 0.5}, "Ta": {"effective_coordination_number": 4.62, "oxygen_bond_angstrom": 1.909, "share_of_its_oxygens_on_Si": 0.35, "share_of_its_oxygens_on_Hf": 0.41}}, "Si_O_Si_bridges": 41, "oxygens_on_one_Si": 14, "O_O_bonds": 0}, "structure_from_the_learned_potentials": {"cell_angstrom": [10.5, 10.5, 29.0], "elements": "O O Si O O Si O Si Si O O O Si O O O O O O O O O O Si O O O O O Si Si O Si Si O O O O Si O O O O Si Si O Si Si Si O O Si Si O Si O O O Si O O O Si O Si O O Si O O O Si O O Hf O O O Hf O Hf O O O O O O Hf O O Hf O O O O O Hf O Hf O Hf O Hf O Hf Hf O Hf Hf Hf O Hf O O Hf O O Hf O Hf O Hf O O O O O O O O Hf Hf O Hf O O O O Hf O Hf O O O Ga Ga O O O Ta O O O O O Ta O O Ta O O O Ga O Ga O O Ta", "tags": "101110010000011110111100011001100101111000100010100000101101001000011010121221211211122112111121122211222212222121212122112212211112111222211212111111111111111111111111", "positions_angstrom": [[6.913, 8.071, 11.468], [4.267, 9.809, 8.652], [3.038, 0.921, 11.943], [7.979, 0.609, 15.655], [1.692, 1.617, 12.519], [1.011, 0.326, 6.605], [6.202, 9.382, 6.731], [7.445, 3.674, 11.052], [4.406, 6.244, 7.073], [1.91, 1.123, 5.503], [3.037, 5.492, 7.464], [6.726, 3.792, 5.044], [10.164, 8.204, 6.492], [0.979, 6.604, 10.043], [10.185, 1.353, 10.854], [3.056, 9.969, 12.592], [8.799, 4.518, 10.909], [7.624, 4.59, 7.462], [2.358, 8.734, 9.988], [4.779, 8.204, 13.254], [4.308, 1.688, 12.551], [2.868, 0.772, 10.313], [8.337, 10.475, 7.722], [10.288, 6.881, 9.033], [7.386, 8.302, 8.77], [2.157, 3.983, 9.281], [8.291, 10.103, 10.434], [5.408, 3.419, 7.325], [9.9, 5.67, 8.027], [3.17, 8.557, 13.307], [6.396, 8.167, 13.03], [10.489, 1.35, 7.31], [3.357, 1.663, 6.03], [2.656, 4.639, 10.698], [8.288, 2.269, 6.39], [1.407, 4.628, 11.725], [3.859, 3.946, 11.542], [3.815, 5.465, 18.672], [7.958, 8.482, 10.271], [9.252, 4.658, 5.54], [2.946, 2.609, 7.311], [0.332, 9.541, 5.879], [3.326, 6.139, 10.462], [2.288, 4.052, 7.639], [7.985, 3.82, 6.072], [8.599, 2.178, 9.026], [8.637, 1.197, 10.388], [4.647, 9.438, 7.111], [2.781, 10.08, 9.207], [0.233, 6.815, 5.857], [1.908, 10.267, 7.829], [6.268, 4.406, 8.315], [8.918, 1.454, 7.628], [4.84, 5.424, 5.708], [4.293, 4.097, 19.38], [10.433, 8.205, 8.106], [2.283, 7.562, 12.356], [6.463, 3.866, 9.786], [7.622, 9.087, 7.385], [9.185, 7.41, 10.202], [4.16, 0.255, 6.258], [5.475, 5.844, 8.282], [0.113, 1.51, 12.4], [4.175, 7.852, 6.864], [10.364, 5.351, 6.495], [8.543, 8.26, 6.332], [1.026, 4.237, 6.638], [2.267, 7.321, 10.741], [6.816, 6.818, 13.898], [4.233, 2.712, 5.114], [7.645, 2.064, 11.331], [5.255, 3.833, 5.729], [7.872, 5.887, 16.0], [6.69, 0.693, 23.896], [6.775, 2.423, 19.815], [6.693, 4.192, 23.906], [1.438, 0.69, 23.897], [8.018, 0.769, 20.081], [2.734, 9.433, 23.527], [8.272, 9.496, 18.198], [7.253, 6.08, 19.9], [9.46, 2.44, 22.137], [5.502, 0.692, 20.176], [8.768, 3.287, 15.887], [4.953, 2.736, 18.757], [9.131, 7.692, 23.949], [6.738, 5.939, 21.944], [5.816, 5.777, 15.663], [5.567, 4.38, 20.366], [6.734, 9.442, 21.939], [1.78, 5.677, 19.687], [10.49, 2.413, 18.209], [0.084, 10.238, 15.709], [5.653, 7.614, 20.259], [6.739, 2.449, 21.942], [0.321, 9.716, 18.348], [8.164, 4.4, 17.453], [1.486, 5.936, 21.944], [2.736, 2.436, 23.53], [6.69, 7.694, 23.898], [6.824, 9.472, 19.773], [6.312, 6.176, 18.156], [7.986, 9.439, 23.523], [4.206, 9.435, 22.137], [0.072, 0.69, 22.423], [7.987, 2.438, 23.527], [5.277, 9.396, 18.41], [7.987, 5.939, 23.529], [2.735, 5.934, 23.532], [0.072, 7.689, 22.423], [3.88, 7.686, 23.954], [4.132, 0.758, 18.394], [3.884, 4.185, 23.956], [7.882, 4.108, 19.523], [5.321, 7.687, 22.426], [0.386, 7.635, 20.131], [4.209, 5.937, 22.144], [9.367, 0.764, 18.607], [1.438, 7.686, 23.899], [0.075, 4.19, 22.427], [2.924, 3.879, 20.218], [1.746, 9.387, 19.779], [9.131, 0.687, 23.948], [9.458, 9.44, 22.131], [4.651, 4.726, 14.355], [3.879, 0.681, 23.95], [1.489, 2.446, 21.943], [9.975, 2.879, 13.006], [0.44, 4.185, 20.368], [2.781, 0.595, 19.96], [4.624, 7.42, 18.368], [5.326, 4.189, 22.431], [4.625, 7.109, 16.386], [1.422, 2.405, 19.817], [2.563, 2.239, 18.021], [4.211, 2.439, 22.143], [1.485, 9.437, 21.94], [9.134, 4.188, 23.95], [5.32, 0.687, 22.424], [1.273, 4.948, 17.987], [9.594, 7.912, 18.559], [1.442, 4.189, 23.905], [0.186, 0.768, 20.287], [9.459, 5.939, 22.14], [1.351, 3.329, 17.116], [8.617, 6.524, 14.474], [5.252, 1.145, 16.677], [2.83, 7.703, 19.418], [6.558, 4.182, 12.31], [4.985, 3.458, 13.02], [0.583, 7.624, 16.987], [9.879, 0.267, 13.156], [2.471, 8.647, 14.79], [9.73, 5.285, 13.745], [6.117, 2.424, 14.307], [8.925, 9.94, 14.535], [7.681, 2.113, 17.926], [6.295, 3.951, 16.613], [6.702, 2.041, 16.024], [7.261, 9.407, 13.655], [9.372, 8.136, 14.699], [1.213, 3.368, 15.358], [10.088, 3.66, 14.718], [8.176, 7.867, 20.098], [10.175, 4.579, 12.051], [2.746, 9.788, 17.569], [8.956, 6.043, 18.423], [1.428, 9.115, 16.353]]}, "structure_after_r2SCAN": {"cell_angstrom": [10.5, 10.5, 29.0], "elements": "O O Si O O Si O Si Si O O O Si O O O O O O O O O O Si O O O O O Si Si O Si Si O O O O Si O O O O Si Si O Si Si Si O O Si Si O Si O O O Si O O O Si O Si O O Si O O O Si O O Hf O O O Hf O Hf O O O O O O Hf O O Hf O O O O O Hf O Hf O Hf O Hf O Hf Hf O Hf Hf Hf O Hf O O Hf O O Hf O Hf O Hf O O O O O O O O Hf Hf O Hf O O O O Hf O Hf O O O Ga Ga O O O Ta O O O O O Ta O O Ta O O O Ga O Ga O O Ta", "tags": "101110010000011110111100011001100101111000100010100000101101001000011010121221211211122112111121122211222212222121212122112212211112111222211212111111111111111111111111", "positions_angstrom": [[6.916, 7.962, 11.426], [4.267, 9.809, 8.652], [3.038, 0.782, 11.939], [8.062, 0.354, 15.623], [1.694, 1.463, 12.524], [1.011, 0.326, 6.605], [6.202, 9.382, 6.731], [7.489, 3.643, 11.029], [4.406, 6.244, 7.073], [1.91, 1.123, 5.503], [3.037, 5.492, 7.464], [6.726, 3.792, 5.044], [10.164, 8.204, 6.492], [0.982, 6.529, 10.013], [10.204, 1.244, 10.781], [3.082, 9.826, 12.574], [8.852, 4.467, 10.878], [7.624, 4.59, 7.462], [2.388, 8.628, 9.912], [4.806, 8.042, 13.184], [4.329, 1.546, 12.486], [2.824, 0.676, 10.319], [8.337, 10.475, 7.722], [10.288, 6.881, 9.033], [7.386, 8.302, 8.77], [2.167, 3.929, 9.267], [8.257, 10.069, 10.446], [5.408, 3.419, 7.325], [9.9, 5.67, 8.027], [3.206, 8.392, 13.244], [6.42, 8.006, 12.991], [10.489, 1.35, 7.31], [3.357, 1.663, 6.03], [2.719, 4.542, 10.679], [8.288, 2.269, 6.39], [1.487, 4.523, 11.718], [3.94, 3.832, 11.474], [3.881, 5.154, 18.511], [7.956, 8.451, 10.267], [9.252, 4.658, 5.54], [2.946, 2.609, 7.311], [0.332, 9.541, 5.879], [3.359, 6.043, 10.4], [2.288, 4.052, 7.639], [7.985, 3.82, 6.072], [8.599, 2.178, 9.026], [8.636, 1.152, 10.362], [4.647, 9.438, 7.111], [2.771, 10.017, 9.193], [0.233, 6.815, 5.857], [1.908, 10.267, 7.829], [6.268, 4.406, 8.315], [8.918, 1.454, 7.628], [4.84, 5.424, 5.708], [4.354, 3.783, 19.216], [10.433, 8.205, 8.106], [2.304, 7.436, 12.284], [6.488, 3.863, 9.78], [7.622, 9.087, 7.385], [9.207, 7.411, 10.202], [4.16, 0.255, 6.258], [5.475, 5.844, 8.282], [0.124, 1.356, 12.334], [4.175, 7.852, 6.864], [10.364, 5.351, 6.495], [8.543, 8.26, 6.332], [1.026, 4.237, 6.638], [2.295, 7.22, 10.674], [6.843, 6.645, 13.839], [4.233, 2.712, 5.114], [7.659, 2.027, 11.306], [5.255, 3.833, 5.729], [7.939, 5.606, 15.886], [6.764, 0.366, 23.738], [6.842, 2.112, 19.666], [6.767, 3.866, 23.748], [1.512, 0.364, 23.738], [8.095, 0.46, 19.917], [2.808, 9.106, 23.369], [8.341, 9.174, 18.048], [7.315, 5.78, 19.748], [9.534, 2.114, 21.979], [5.582, 0.378, 20.027], [8.838, 3.021, 15.763], [5.01, 2.412, 18.618], [9.205, 7.366, 23.79], [6.812, 5.612, 21.786], [5.883, 5.531, 15.628], [5.62, 4.069, 20.207], [6.808, 9.116, 21.781], [1.836, 5.345, 19.524], [10.566, 2.078, 18.045], [0.142, 10.007, 15.626], [5.728, 7.29, 20.104], [6.813, 2.122, 21.784], [0.398, 9.392, 18.197], [8.23, 4.1, 17.333], [1.56, 5.61, 21.786], [2.81, 2.11, 23.372], [6.764, 7.367, 23.74], [6.912, 9.168, 19.623], [6.367, 5.869, 17.985], [8.06, 9.112, 23.365], [4.28, 9.108, 21.979], [0.146, 0.364, 22.265], [8.061, 2.112, 23.369], [5.362, 9.089, 18.272], [8.061, 5.613, 23.371], [2.809, 5.608, 23.374], [0.146, 7.363, 22.265], [3.954, 7.36, 23.796], [4.204, 0.435, 18.247], [3.958, 3.858, 23.798], [7.939, 3.806, 19.398], [5.394, 7.36, 22.268], [0.461, 7.312, 19.981], [4.283, 5.61, 21.986], [9.431, 0.448, 18.432], [1.512, 7.36, 23.741], [0.149, 3.863, 22.269], [2.989, 3.557, 20.057], [1.822, 9.078, 19.64], [9.205, 0.36, 23.79], [9.532, 9.114, 21.973], [4.694, 4.478, 14.335], [3.953, 0.355, 23.792], [1.563, 2.12, 21.785], [9.978, 2.73, 12.904], [0.504, 3.853, 20.206], [2.863, 0.279, 19.821], [4.673, 7.131, 18.247], [5.4, 3.862, 22.272], [4.687, 6.889, 16.267], [1.491, 2.078, 19.656], [2.628, 1.9, 17.857], [4.285, 2.112, 21.985], [1.559, 9.111, 21.782], [9.208, 3.861, 23.792], [5.394, 0.36, 22.266], [1.34, 4.607, 17.831], [9.662, 7.593, 18.433], [1.516, 3.863, 23.747], [0.259, 0.436, 20.119], [9.533, 5.613, 21.982], [1.42, 2.991, 16.954], [8.645, 6.32, 14.38], [5.307, 0.847, 16.52], [2.901, 7.388, 19.294], [6.619, 4.115, 12.313], [5.055, 3.294, 12.957], [0.616, 7.301, 16.845], [9.902, 0.091, 13.056], [2.517, 8.412, 14.722], [9.826, 5.128, 13.689], [6.212, 2.195, 14.18], [8.986, 9.733, 14.449], [7.745, 1.832, 17.794], [6.352, 3.656, 16.522], [6.751, 1.774, 15.9], [7.285, 9.236, 13.622], [9.416, 7.927, 14.589], [1.267, 3.054, 15.2], [10.148, 3.481, 14.618], [8.248, 7.558, 19.965], [10.252, 4.445, 11.991], [2.814, 9.45, 17.468], [9.012, 5.741, 18.3], [1.447, 8.825, 16.271]]}, "run_times": ["melt and quench of 2 cells with the learned potential PET-MAD, 64 runs (168 atoms): 1,980 to 5,431 s each on 4 vCPUs (AMD EPYC, Intel Xeon).", "r²SCAN relaxation, 128 runs (168 atoms): 87 to 1,129 s each on 16 vCPUs (AMD EPYC, Intel Xeon).", "HSE06 single point, 4 runs (168 atoms): 411 to 964 s each on 16 vCPUs (AMD EPYC, Intel Xeon)."]}